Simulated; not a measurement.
{"formula": "Y9Mg4Ir", "space_group": "P6_3/mmc", "property": "Mössbauer parameters", "of": {"nucleus": "193Ir"}, "method": {"name": "r²SCAN", "program": "dft", "known_error": "These runs use the DFT code's usual PAW data, as the ground state did."}, "notes": ["The hyperfine field rests on the calculated magnetic order, leaves out its orbital and dipolar parts, which can be as large, and isn't given as a value. It has hardly been tested at this nucleus, and may be several times off.", "Spin–orbit coupling is left out, which can move the gradients at and beside Ir. In our tests it moved some heavy elements' by next to nothing, and Bi's in Bi₂Se₃ by over half.", "The gradients are those of the magnetic state, whose order, uneven filling of the orbitals or slight distortion can give a site a gradient or an asymmetry that the structure's symmetry forbids."], "caution": "The crystal's structure or ground state is in some doubt; see the notes after the results.", "structure": {"cell": {"a": 9.748, "c": 9.78}, "sites": [["Y", "6h", 0.5421, 0.0842, 0.25], ["Y", "12k", 0.2093, 0.4186, 0.06], ["Mg", "2a", 0, 0, 0], ["Mg", "6h", 0.8928, 0.7856, 0.25], ["Ir", "2c", "1/3", "2/3", 0.25]], "relaxed_in": "r²SCAN", "starting_structure": "a guess, made by putting other elements into another crystal's structure, and relaxing or resizing it with learned potentials"}, "values": {"sites": {"Ir": {"isomer_shift_mm_per_s": 2.8, "quadrupole_splitting_mm_per_s": 6.22, "Vzz_1e21_V_per_m2": 40.3, "asymmetry": 0, "Vzz_axis": "along c", "contact_hyperfine_field_T": null}}}, "ground_state": {"method": "r²SCAN", "program": "dft", "energy_above_hull_meV_per_atom": 0, "magnetic_order": "ferromagnetic", "kind_of_order_is_decided_in_this_method": false}, "notes_on_the_results": {"notes": ["The parameters are for atoms at rest. Velocities are for the γ ray of 73 keV. The splitting has the sign of eQVzz, for the ground level's tabulated quadrupole moment Q of +751 mb (Stone, IAEA, INDC(NDS)-0833, 2021).", "At Ir the calculation gives a contact hyperfine field of +2.0 T, counted as positive along the crystal's net spin moment.", "By Löwdin's projections in the DFT code, Ir's d orbitals hold 8.14 electrons, and dxy + dx²−y² − (dxz + dyz)/2 − dz² is −0.01, with z along the axis of Vzz. These counts move charge from anions to cations, so they compare only between sites with like neighbours, and to about 0.03 electron. A positive imbalance makes Vzz more positive, but uneven p orbitals, which aren't counted, often outweigh it.", "The isomer shift is against Ir metal, from the density at the nucleus by a straight line that is fitted to the measured shifts of 7 sites. So few sites make the known error itself unsure, and five of them are complex ions, which we calculated in salts of our own choice.", "The remaining notes are on the crystal's structure and ground state.", "The magnetic order is undecided, since the lowest states are too close to rank with confidence. DFT often gives a metal weak moments that the real one lacks, so this one's may not be real."]}, "run_times": {"this_property": ["r²SCAN single point with electric field gradients (28 atoms, 162 k-points, spin-polarised): 91 s on 16 vCPUs (Intel Xeon).", "r²SCAN single point with electric field gradients on a coarser k-mesh as a check (28 atoms, 5×5×5 k-mesh, spin-polarised): 6.2 min on 4 vCPUs (Intel Xeon).", "r²SCAN single point (28 atoms, 5×5×5 k-mesh, spin-polarised): 92 s on 16 vCPUs (Intel Xeon).", "Together these used 74 vCPU-minutes."]}}